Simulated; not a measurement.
{"formula": "WMo3Te6Se2", "space_group": "P3m1", "property": "electric field gradients and quadrupole couplings", "method": {"name": "r²SCAN+rVV10", "program": "dft", "known_error": "In our tests on 74 crystals, 83 quadrupole couplings of various elements lay typically 10% from the measured ones, and within 25% four times in five, though small ones can be far off."}, "notes": ["The gradients are for atoms at rest. Vzz is the tensor's principal value of largest size. A coupling is the size of eQVzz/h, for the isotope's tabulated quadrupole moment Q (Stone, IAEA, INDC(NDS)-0833, 2021). A site's number counts its element's sites in the structure's order.", "Spin–orbit coupling is left out, which can move the gradients at and beside W and Te. In our tests it moved some heavy elements' by next to nothing, and Bi's in Bi₂Se₃ by over half.", "We haven't compared a gradient at W with measurement, so the known error doesn't cover it.", "The remaining notes are on the crystal's structure and ground state.", "With spin–orbit coupling a gap in r²SCAN+rVV10 is usually too narrow, so it needn't be nearer the real one than the gap without."], "caution": "The crystal's structure or ground state is in some doubt; see the notes after the results.", "values": {"sites": {"W": {"Vzz_1e21_V_per_m2": -17.4, "asymmetry": 0.0}, "Mo1": {"Vzz_1e21_V_per_m2": -5.91, "asymmetry": 0.0, "Vzz_axis": "along c", "isotope": "95Mo", "quadrupole_coupling_size_MHz": 3.15, "highest_NQR_line_MHz": 0.944}, "Mo2": {"Vzz_1e21_V_per_m2": -9.21, "asymmetry": 0.0, "Vzz_axis": "along c", "isotope": "95Mo", "quadrupole_coupling_size_MHz": 4.9, "highest_NQR_line_MHz": 1.47}, "Mo3": {"Vzz_1e21_V_per_m2": -5.92, "asymmetry": 0.0, "Vzz_axis": "along c", "isotope": "95Mo", "quadrupole_coupling_size_MHz": 3.15, "highest_NQR_line_MHz": 0.945}, "Te1": {"Vzz_1e21_V_per_m2": -19.5, "asymmetry": 0.0}, "Te2": {"Vzz_1e21_V_per_m2": -19.6, "asymmetry": 0.0}, "Te3": {"Vzz_1e21_V_per_m2": -16.1, "asymmetry": 0.0}, "Te4": {"Vzz_1e21_V_per_m2": -19.7, "asymmetry": 0.0}, "Te5": {"Vzz_1e21_V_per_m2": -19.4, "asymmetry": 0.0}, "Te6": {"Vzz_1e21_V_per_m2": -15.9, "asymmetry": 0.0}, "Se1": {"Vzz_1e21_V_per_m2": -11.4, "asymmetry": 0.0}, "Se2": {"Vzz_1e21_V_per_m2": -11.4, "asymmetry": 0.0}}}, "structure": {"cell": {"a": 3.479, "c": 27.849}, "sites": [["W", "1a", 0, 0, 0], ["Mo", "1a", 0, 0, 0.4858], ["Mo", "1b", "1/3", "2/3", 0.2429], ["Mo", "1b", "1/3", "2/3", 0.7428], ["Te", "1a", 0, 0, 0.6775], ["Te", "1a", 0, 0, 0.8081], ["Te", "1b", "1/3", "2/3", 0.0655], ["Te", "1b", "1/3", "2/3", 0.4205], ["Te", "1b", "1/3", "2/3", 0.5511], ["Te", "1b", "1/3", "2/3", 0.9345], ["Se", "1a", 0, 0, 0.1853], ["Se", "1a", 0, 0, 0.3005]], "relaxed_in": "r²SCAN+rVV10", "starting_structure": "a calculated one from the Alexandria database"}, "ground_state": {"method": "r²SCAN+rVV10", "program": "dft", "energy_above_hull_meV_per_atom": 44, "magnetic_order": "none"}, "notes_on_the_results": {"notes": ["By Löwdin's projections, Mo1's d orbitals hold 5.48 electrons, and dxy + dx²−y² − (dxz + dyz)/2 − dz² is +0.02, with z along the axis of Vzz; Mo2's d orbitals hold 5.17 electrons, and dxy + dx²−y² − (dxz + dyz)/2 − dz² is −0.05, with z along the axis of Vzz; Mo3's d orbitals hold 5.48 electrons, and dxy + dx²−y² − (dxz + dyz)/2 − dz² is +0.02, with z along the axis of Vzz. These counts move charge from anions to cations, so they compare only between sites with like neighbours, and to about 0.03 electron. A positive imbalance makes Vzz more positive, but uneven p orbitals, which aren't counted, often outweigh it.", "The remaining notes are on the crystal's structure and ground state.", "In r²SCAN+rVV10, a gap as narrow as this crystal's is often half the real one, or less."]}, "run_times": {"this_property": ["r²SCAN+rVV10 single point with electric field gradients (12 atoms, 144 k-points): 47 s on 4 vCPUs (AMD EPYC).", "r²SCAN+rVV10 single point (12 atoms, 144 k-points): 52 s on 4 vCPUs (AMD EPYC).", "Together these used 6.6 vCPU-minutes."]}}